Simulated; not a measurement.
{"formula": "C4H6Ag2F6O7S2", "space_group": "P-1", "property": "one free layer's structure and bands, and the energy to peel it off the crystal", "method": {"name": "r²SCAN+rVV10, with HSE06 for the gap that is marked so", "program": "dft", "known_error": "In our tests its exfoliation energies lay within the wide scatter of measurements for three crystals and 35% under the one measurement for a fourth, the gaps of 11 monolayers were on average a fifth narrower than tunnelling spectra give on a substrate (which itself narrows them), and the ionisation energies of three dichalcogenides were within 0.15 eV of the usual values on a substrate, so that with the narrow gaps their affinities came out 0.4 to 0.6 eV too large, while wide-gap BN's ionisation energy was 1.5 eV too small. Those tests were all without HSE06."}, "notes": ["Here k is in the reciprocal vectors of the layer's cell.", "The layer's values leave out spin–orbit coupling.", "The shortest contact between the crystal's layers is H–H.", "The layer was relaxed with about 14 Å of vacuum between its images, keeping its symmetry, and wasn't tested for distortions or unstable vibrations. Its cell is converged to about 0.3% by its stress, with any steps made between relaxations in fixed cells.", "The space group and the ground state are the bulk crystal's, as are the sizes of the errors in the later notes, though their warnings about the method hold for the layer too.", "The remaining notes are on the crystal's structure and ground state.", "r²SCAN+rVV10 puts Cu's and Ag's filled d levels too high, so such a compound's gap is typically 0.8 to 1.5 eV too narrow, and can close."], "caution": "Some of these results are doubtful; see the notes after them.", "values": {"exfoliation_energy_meV_per_Å2": 10.6, "exfoliation_energy_meV_per_atom": 11, "layer_band_gap_eV": 3.38, "layer_gap_is_direct": false, "layer_least_direct_gap_eV": 3.48, "layer_valence_top_at": "a point near k = (0.36, 0.39)", "layer_conduction_bottom_at": "Γ", "layer_band_gap_hse06_eV": 4.8, "layer_ionisation_energy_eV": 6.15, "layer_electron_affinity_eV": 2.78, "layer_magnetic_order": "none", "layer_thickness_between_outermost_nuclei_Å": 9.52, "layer_strain_when_freed_percent": {"least": -0.4, "greatest": 0.8}, "layer_spacing_in_the_crystal_Å": 10.49, "shortest_contact_between_layers_Å": 2.54}, "structure": {"free_layer": {"layer_group_in_its_standard_setting": "p-1", "cell": {"a": 5.19, "b": 11.155, "gamma": 97.38}, "columns": ["element", "x", "y", "height_Å"], "atoms": [["Ag", 0.9724, 0.864, -0.35], ["Ag", 0.3658, 0.6918, -0.048], ["Ag", 0.6342, 0.3082, 0.048], ["Ag", 0.0276, 0.136, 0.35], ["H", 0.8879, 0.7707, -4.76], ["H", 0.0843, 0.71, -3.552], ["H", 0.6211, 0.6168, -3.33], ["H", 0.9876, 0.8556, -3.316], ["H", 0.5256, 0.7625, -3.095], ["H", 0.8236, 0.6331, -1.404], ["H", 0.1764, 0.3669, 1.404], ["H", 0.4744, 0.2375, 3.095], ["H", 0.0124, 0.1444, 3.316], ["H", 0.3789, 0.3832, 3.33], ["H", 0.9157, 0.2899, 3.552], ["H", 0.1121, 0.2293, 4.76], ["C", 0.9262, 0.7645, -3.689], ["C", 0.4964, 0.063, -3.626], ["C", 0.1122, 0.4091, -3.615], ["C", 0.6841, 0.7084, -2.979], ["C", 0.3159, 0.2917, 2.979], ["C", 0.8878, 0.5909, 3.615], ["C", 0.5036, 0.937, 3.626], ["C", 0.0738, 0.2355, 3.689], ["O", 0.4606, 0.4327, -1.686], ["O", 0.3665, 0.916, -1.625], ["O", 0.7971, 0.0351, -1.584], ["O", 0.7269, 0.7016, -1.543], ["O", 0.0932, 0.5479, -1.522], ["O", 0.4079, 0.134, -1.191], ["O", 0.0276, 0.3279, -1.187], ["O", 0.9724, 0.6721, 1.187], ["O", 0.5921, 0.866, 1.191], ["O", 0.9068, 0.4521, 1.522], ["O", 0.2731, 0.2984, 1.543], ["O", 0.2029, 0.9649, 1.584], ["O", 0.6335, 0.084, 1.625], ["O", 0.5394, 0.5673, 1.686], ["S", 0.5186, 0.0339, -1.813], ["S", 0.1817, 0.4313, -1.811], ["S", 0.8183, 0.5687, 1.811], ["S", 0.4814, 0.9661, 1.813], ["F", 0.2548, 0.4947, -4.329], ["F", 0.5983, 0.9776, -4.31], ["F", 0.1685, 0.3017, -4.003], ["F", 0.2487, 0.0608, -3.98], ["F", 0.6259, 0.1701, -3.925], ["F", 0.8621, 0.4162, -3.853], ["F", 0.1379, 0.5838, 3.853], ["F", 0.3741, 0.8299, 3.925], ["F", 0.7513, 0.9392, 3.98], ["F", 0.8315, 0.6983, 4.003], ["F", 0.4017, 0.0224, 4.31], ["F", 0.7452, 0.5053, 4.329]], "relaxed_in": "r²SCAN+rVV10"}, "bulk_crystal": {"cell": {"a": 5.207, "b": 11.081, "c": 11.832, "alpha": 116.95, "beta": 91.65, "gamma": 97.73}, "sites": [["Ag", "2i", 0.0353, 0.1485, 0.029], ["Ag", "2i", 0.3651, 0.6903, 0.9964], ["H", "2i", -0.0089, 0.4448, 0.3395], ["H", "2i", 0.111, 0.2949, 0.3208], ["H", "2i", 0.2048, 0.4324, 0.1331], ["H", "2i", 0.2257, 0.4543, 0.4555], ["H", "2i", 0.4344, 0.5452, 0.3163], ["H", "2i", 0.4483, 0.6062, 0.7054], ["C", "2i", 0.0415, 0.2439, 0.6564], ["C", "2i", 0.1632, 0.4049, 0.3535], ["C", "2i", 0.3799, 0.4352, 0.2836], ["C", "2i", 0.4032, 0.8865, 0.6537], ["O", "2i", -0.0036, 0.7329, 0.1155], ["O", "2i", 0.0591, 0.4774, 0.86], ["O", "2i", 0.241, 0.0477, 0.1572], ["O", "2i", 0.3046, 0.371, 0.1471], ["O", "2i", 0.3267, 0.8357, 0.8464], ["O", "2i", 0.3869, 0.0757, 0.887], ["O", "2i", 0.4254, 0.3558, 0.8411], ["S", "2i", 0.1445, 0.3464, 0.8288], ["S", "2i", 0.4771, 0.9435, 0.8257], ["F", "2i", 0.1199, 0.1231, 0.6115], ["F", "2i", 0.1443, 0.3106, 0.5941], ["F", "2i", 0.1523, 0.8881, 0.6305], ["F", "2i", 0.2174, 0.7749, 0.3636], ["F", "2i", 0.4518, 0.0312, 0.3819], ["F", "2i", 0.4502, 0.7585, 0.5862]], "relaxed_in": "r²SCAN+rVV10", "starting_structure": "a measured one from the Crystallography Open Database"}}, "ground_state": {"method": "r²SCAN+rVV10", "program": "dft", "energy_above_hull_meV_per_atom": 255, "magnetic_order": "none"}, "notes_on_the_results": {"notes": ["Where the edges lie is less sure than the gap, since other valleys may come close.", "In HSE06, by the DFT code, at the same positions and without spin–orbit coupling, the layer's gap is 4.80 eV, indirect by 0.13 eV. The crystal's gap in HSE06 is 4.76 eV."]}, "run_times": {"this_property": ["r²SCAN+rVV10 single point, 10 runs (54 atoms): from 13 s to 21 s (both of those: 30 k-points) on 16 vCPUs (AMD EPYC), summing to 2.5 min.", "r²SCAN+rVV10 relaxation in a fixed cell, 7 runs (54 atoms): from 33 s (10 k-points, cell with vacuum, 7 steps) to 67 s (30 k-points, 11 steps) on 16 vCPUs (AMD EPYC), summing to 5.2 min.", "r²SCAN+rVV10 single point with band energies, 2 runs (54 atoms, 10 k-points, cell with vacuum): 38 s (bands at 29 k-points) and 67 s (bands at 59 k-points) on 16 vCPUs (AMD EPYC).", "HSE06 single point with band energies, 2 runs (54 atoms, bands at 2 k-points): 36 s (12 k-points) and 54 s (6 k-points, cell with vacuum) on 32 vCPUs (AMD EPYC).", "Together these used 3.3 vCPU-hours."]}}